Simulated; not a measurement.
{"formula": "Nb4Ru5Zn", "space_group": "P4/mmm", "property": "magnetic moments under pressure", "method": {"name": "r²SCAN, from cells of slightly less and more volume with the shape and atoms relaxed, at 0 K", "program": "dft", "known_error": "In our tests of r²SCAN on three strongly magnetic metals, the net moment's fall with pressure was within 12% of the measured one in two of them, but three times too small in YFe₂, and in 29 crystals whose d ln m/d ln V was 1 or more, another meta-GGA found no magnetic order in half, and typically differed by a factor of two in the rest."}, "notes": ["The remaining notes are on the crystal's structure and ground state.", "r²SCAN can give a metal moments that are too large, or that the real one lacks, and can choose the wrong order."], "caution": "The crystal's structure or ground state is in some doubt; see the notes after the results.", "structure": {"cell": {"a": 3.159, "c": 15.371}, "sites": [["Nb", "2g", 0, 0, 0.1027], ["Nb", "2g", 0, 0, 0.3118], ["Ru", "1c", 0.5, 0.5, 0], ["Ru", "2h", 0.5, 0.5, 0.2047], ["Ru", "2h", 0.5, 0.5, 0.4027], ["Zn", "1b", 0, 0, 0.5]], "relaxed_in": "r²SCAN", "starting_structure": "a calculated one from the Alexandria database"}, "values": {"log_moment_slope_with_log_volume": 7.73, "hydrostatic_bulk_modulus_GPa": 228}, "ground_state": {"method": "r²SCAN", "program": "dft", "energy_above_hull_meV_per_atom": 55, "magnetic_order": "ferromagnetic", "kind_of_order_is_decided_in_this_method": false}, "notes_on_the_results": {"notes": ["With 2% less and more volume (steps of 0.02 in ln V), and the shape and atoms relaxed, in the same magnetic order, the pressure changes by +4.77 and −4.33 GPa, which is a bulk modulus of 228 GPa. Each 1% of volume changes a by 0.37% and c by 0.26%.", "The integral of the spin density's size, which is 0.11 μB per atom, changes by −16.77% when squeezed and by +14.15% when stretched, so d ln m/d ln V is 7.73. The net moment changes by −0.132 and +0.110 μB per formula unit.", "The remaining notes are on the crystal's structure and ground state.", "The magnetic order is undecided, since the lowest states are too close to rank with confidence.", "The ground state leaves out spin–orbit coupling, which is strong on Ru, and can change or remove the moments, and with them the order and any gap."]}, "run_times": {"this_property": ["r²SCAN relaxation in a fixed cell, 7 runs (10 atoms, 576 k-points, spin-polarised): from 21 s (3 steps) to 97 s (4 steps) on 16 vCPUs, summing to 5.0 min."]}}